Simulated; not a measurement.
{"formula": "Rb2Cu2ZrTe4", "space_group": "C222", "property": "electric field gradients and quadrupole couplings", "method": {"name": "r²SCAN+rVV10", "program": "dft", "known_error": "In our tests on 74 crystals, 83 quadrupole couplings of various elements lay typically 10% from the measured ones, and within 25% four times in five, though small ones can be far off."}, "notes": ["The gradients are for atoms at rest. Vzz is the tensor's principal value of largest size. A coupling is the size of eQVzz/h, for the isotope's tabulated quadrupole moment Q (Stone, IAEA, INDC(NDS)-0833, 2021). A site's number counts its element's sites in the structure's order.", "Spin–orbit coupling is left out, which can move the gradients at and beside Te. In our tests it moved some heavy elements' by next to nothing, and Bi's in Bi₂Se₃ by over half.", "The remaining notes are on the crystal's structure and ground state.", "r²SCAN+rVV10 puts Cu's and Ag's filled d levels too high, so such a compound's gap is typically 0.6 to 1.1 eV too narrow, and can close."], "values": {"sites": {"Rb": {"Vzz_1e21_V_per_m2": -1.36, "asymmetry": 0.06, "isotope": "87Rb", "quadrupole_coupling_size_MHz": 4.4, "highest_NQR_line_MHz": 2.2}, "Cu1": {"Vzz_1e21_V_per_m2": 1.24, "asymmetry": 0.45, "Vzz_axis": "along b", "isotope": "63Cu", "quadrupole_coupling_size_MHz": 6.59, "highest_NQR_line_MHz": 3.41}, "Cu2": {"Vzz_1e21_V_per_m2": 1.25, "asymmetry": 0.44, "Vzz_axis": "along b", "isotope": "63Cu", "quadrupole_coupling_size_MHz": 6.66, "highest_NQR_line_MHz": 3.44}, "Zr": {"Vzz_1e21_V_per_m2": 2.96, "asymmetry": 0.01, "isotope": "91Zr", "quadrupole_coupling_size_MHz": 12.6, "highest_NQR_line_MHz": 3.78}, "Te": {"Vzz_1e21_V_per_m2": 16.8, "asymmetry": 0.75}}}, "structure": {"cell": {"a": 6.181, "b": 14.718, "c": 6.178}, "sites": [["Rb", "4k", 0.25, 0.25, 0.2468], ["Cu", "2a", 0, 0, 0], ["Cu", "2c", 0.5, 0, 0.5], ["Zr", "2b", 0, 0.5, 0], ["Te", "8l", 0.2399, 0.1024, 0.7398]], "relaxed_in": "r²SCAN+rVV10", "starting_structure": "a calculated one, made by putting other elements into a structure from the Materials Project or the Crystallography Open Database and relaxing it with the learned potential PET-OMat"}, "ground_state": {"method": "r²SCAN+rVV10", "program": "dft", "energy_above_hull_meV_per_atom": 0, "magnetic_order": "none"}, "notes_on_the_results": {"notes": ["By Löwdin's projections, Cu1's d orbitals hold 9.81 electrons, and dxy + dx²−y² − (dxz + dyz)/2 − dz² is −0.01, with z along the axis of Vzz; Cu2's d orbitals hold 9.81 electrons, and dxy + dx²−y² − (dxz + dyz)/2 − dz² is −0.01, with z along the axis of Vzz. These counts move charge from anions to cations, so they compare only between sites with like neighbours, and to about 0.03 electron. A positive imbalance makes Vzz more positive, but uneven p orbitals, which aren't counted, often outweigh it."]}, "run_times": {"this_property": ["r²SCAN+rVV10 single point with electric field gradients (9 atoms, 144 k-points): 37 s on 4 vCPUs (AMD EPYC).", "r²SCAN+rVV10 single point (9 atoms, 144 k-points): 54 s on 4 vCPUs (Intel Xeon).", "Together these used 6.1 vCPU-minutes."]}}